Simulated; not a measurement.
{"material": "amorphous SiO₂/largely crystalline HfO₂ with an oxide layer of 50% Ba and 50% Tl", "family": "dipole layers between amorphous silica and largely crystalline hafnia", "design": {"dopant": "Tl", "codopant": "Ba", "share": 50}, "added_cations_1e14_per_cm2": {"Ba": 3.63, "Tl": 3.63}, "method": "Learned potentials made this structure. NEP89 quenched the two films, and PET-MAD relaxed them, and then, with every mass set to 25 u, melted the middle of the stack at 5000 K, held it at 3200 K for 4.5 ps, cooled it to 1400 K in 9 ps and then to 100 K, and relaxed it. r²SCAN at 500 eV (PAW, Γ point, dipole correction) then relaxed it for up to 12 steps, towards 0.12 eV/Å. Atoms tagged 0 stayed where the potentials put them, and those tagged 2 moved as one body. The undoped stacks' and crystalline oxides' values were calculated beforehand in the DFT code, with the same PAW files. A threshold shift is the vacuum step of a blank, which is the same stack with a layer of HfO₂, less this stack's.", "check_against_measurements": "This method missed its check: for six elements, differences between mean shifts were 0.32 V off, where 0.25 was allowed and predicting no change gives 0.44. That supports a large change's direction, and not its size. The other quantities are unchecked. No measured shift was compared for Ba. No measured shift was compared for Tl.", "limits": "There is no silicon channel, gate metal or fixed charge, and the layer was put at the interface by hand. The potentials have no explicit long-range electrostatics. PET-MAD's energies favour large dipoles more than r²SCAN's do, so it probably exaggerates differences between layers. The slab's free faces can set its gap. The melt's height is fixed by an assumed volume for each oxide, which the added thickness mostly repeats.", "note": "This is one small glass. Its step scatters from glass to glass by 0.6 to 1.2 V, depending on the layer, so only the mean of many is a prediction. A state's shares are as the DFT code divides it among the atoms, and another division would give other shares.", "zero_of_the_shifts": "The blank only adds HfO₂ to HfO₂, which should shift nothing, yet its vacuum step lies 0.26 ± 0.05 V from that of the stack with no layer, for an unknown cause. So the zero of these shifts is unsure by about that much, and those from the blank were mostly more negative than the measured ones.", "threshold_shift_of_all_cells_V": {"mean": -1.198, "standard_error": 0.087, "cells": 123, "mean_from_the_stack_with_no_layer": -0.944}, "r2SCAN": {"vacuum_step_hafnia_less_silica_eV": 0.717, "slab_gap_eV": 3.112, "highest_filled_state_shares": {"O": 0.95, "Si": 0.0, "Hf": 0.05, "Ba": 0.0, "Tl": 0.0}, "lowest_empty_state_shares": {"O": 0.39, "Si": 0.08, "Hf": 0.01, "Ba": 0.1, "Tl": 0.43}, "threshold_shift_V": -2.305, "largest_force_left_eV_per_angstrom": 0.441, "dopants": {"Ba": {"effective_coordination_number": 3.87, "oxygen_bond_angstrom": 2.545, "share_of_its_oxygens_on_Si": 0.33, "share_of_its_oxygens_on_Hf": 0.67}, "Tl": {"effective_coordination_number": 3.99, "oxygen_bond_angstrom": 2.667, "share_of_its_oxygens_on_Si": 0.79, "share_of_its_oxygens_on_Hf": 0.36}}, "Si_O_Si_bridges": 44, "oxygens_on_one_Si": 8, "O_O_bonds": 0}, "structure_from_the_learned_potentials": {"cell_angstrom": [10.5, 10.5, 29.0], "elements": "O Si O O Si O O O O O O O Si Si O O Si Si O O Si O O O O O O Si Si O Si Si O Si Si Si O Si O O O Si Si O O O O O Si Si O O Si Si O O O O O O Si O O O O Si O O O O Si O O O O Hf O O Hf O O O O O O O Hf O O O O O O Hf O O O O Hf O O O Hf Hf O O Hf Hf O O O O O O O O Hf O Hf O Hf Hf O Hf O Hf O Hf O Hf Hf O Hf O O Hf O Hf Hf O O Hf O Hf Ba O Ba Tl O Tl Ba O O Ba O O Tl Tl", "tags": "11101010001001110000010010011111101100010101111100010010000101001011001012222211221111222121212211221211112221111112122212222121211121212221121111111111111111", "positions_angstrom": [[2.137, 6.481, 8.938], [1.865, 8.09, 11.96], [10.426, 1.977, 10.557], [10.174, 3.996, 5.004], [6.23, 2.219, 11.495], [6.128, 1.006, 5.482], [5.737, 1.632, 10.018], [4.032, 7.667, 8.105], [0.287, 7.834, 7.32], [8.171, 8.088, 7.67], [4.532, 0.69, 16.528], [9.475, 1.37, 5.396], [5.433, 10.312, 6.376], [2.915, 5.015, 9.074], [9.826, 8.517, 9.652], [9.029, 10.371, 11.326], [9.619, 8.668, 8.07], [2.504, 10.096, 6.638], [2.319, 4.42, 5.383], [2.261, 8.677, 5.836], [0.765, 8.012, 5.776], [6.863, 6.937, 9.702], [1.303, 0.606, 6.265], [10.314, 9.224, 5.165], [8.195, 7.859, 11.728], [5.412, 8.695, 6.059], [7.575, 3.194, 5.306], [1.991, 5.078, 12.683], [9.402, 2.457, 16.516], [4.175, 5.274, 10.087], [6.634, 7.568, 11.161], [8.904, 1.325, 10.629], [10.064, 4.319, 9.668], [4.936, 7.294, 6.801], [4.855, 5.081, 11.547], [0.646, 3.457, 10.482], [6.409, 2.52, 7.608], [6.594, 1.3, 8.67], [6.242, 6.45, 7.248], [2.038, 3.752, 9.688], [8.523, 5.543, 8.228], [9.433, 8.808, 11.209], [10.264, 0.127, 6.049], [8.138, 1.172, 9.195], [1.008, 3.929, 11.988], [2.73, 8.723, 13.127], [3.625, 4.804, 12.611], [5.796, 8.909, 11.23], [9.132, 2.937, 5.713], [0.816, 5.0, 5.636], [6.099, 10.469, 7.859], [10.291, 3.86, 16.532], [6.217, 2.586, 5.983], [9.75, 4.507, 8.102], [1.764, 6.464, 11.885], [9.269, 3.171, 7.317], [0.504, 5.069, 7.234], [4.152, 6.164, 5.925], [0.719, 6.55, 5.072], [5.519, 1.381, 12.645], [3.755, 4.588, 6.156], [1.492, 5.085, 14.185], [2.544, 9.824, 8.23], [3.454, 4.271, 7.719], [0.294, 8.578, 12.04], [7.463, 6.754, 8.241], [5.809, 3.785, 11.592], [7.881, 2.214, 11.536], [3.888, 0.28, 6.236], [4.923, 3.544, 5.657], [2.695, 8.101, 8.896], [9.679, 10.195, 7.512], [1.311, 0.622, 20.054], [2.721, 2.455, 21.976], [10.495, 2.446, 22.17], [4.125, 7.696, 22.466], [2.753, 0.698, 23.927], [8.005, 0.698, 23.927], [10.388, 4.308, 18.618], [6.238, 9.464, 18.289], [10.489, 5.943, 22.175], [7.999, 4.197, 23.941], [1.314, 4.273, 20.095], [6.561, 0.713, 20.072], [8.318, 2.613, 15.375], [3.786, 5.916, 18.449], [9.372, 4.193, 22.466], [2.749, 4.195, 23.936], [0.314, 0.692, 23.985], [1.286, 7.694, 20.154], [2.712, 5.941, 21.979], [6.581, 4.186, 20.004], [7.962, 5.941, 21.98], [7.668, 5.957, 19.845], [7.972, 2.457, 21.98], [10.496, 9.441, 22.167], [6.582, 7.705, 20.082], [3.837, 7.702, 20.324], [1.463, 2.446, 23.558], [8.002, 7.694, 23.931], [10.297, 1.089, 16.53], [5.56, 7.701, 23.996], [5.058, 7.741, 18.577], [10.372, 0.568, 18.585], [1.07, 6.021, 18.208], [9.107, 4.182, 20.23], [4.125, 4.197, 22.465], [6.714, 2.449, 23.563], [5.242, 9.446, 22.174], [6.213, 2.398, 18.224], [9.1, 0.756, 20.226], [9.038, 6.044, 18.294], [9.106, 7.653, 20.355], [3.849, 4.182, 20.334], [3.707, 9.389, 18.373], [0.31, 7.694, 23.991], [5.092, 4.176, 18.512], [5.565, 0.697, 23.988], [9.377, 7.692, 22.463], [5.558, 4.197, 23.994], [7.622, 9.468, 19.838], [4.131, 0.699, 22.462], [2.75, 7.694, 23.933], [6.709, 5.946, 23.566], [5.246, 2.45, 22.173], [7.626, 2.422, 19.805], [5.238, 5.949, 22.18], [2.432, 9.428, 19.886], [2.72, 9.444, 21.978], [2.464, 5.952, 19.916], [10.322, 7.699, 18.762], [8.896, 2.46, 18.135], [1.462, 9.442, 23.558], [3.651, 2.577, 18.325], [7.972, 9.444, 21.978], [2.427, 2.466, 19.902], [0.308, 4.193, 23.992], [9.382, 0.693, 22.46], [6.712, 9.446, 23.56], [3.829, 0.72, 20.257], [4.751, 7.6, 16.509], [1.458, 5.941, 23.562], [6.317, 6.004, 18.275], [5.027, 0.676, 18.487], [6.757, 6.296, 15.888], [5.823, 6.345, 11.987], [3.022, 9.414, 15.864], [2.21, 2.363, 16.26], [1.047, 9.349, 18.182], [5.552, 9.495, 13.397], [2.933, 5.776, 16.102], [9.051, 9.355, 18.384], [2.495, 8.533, 10.452], [5.864, 2.289, 15.192], [5.062, 4.409, 16.442], [0.945, 2.462, 18.458], [3.375, 0.522, 11.009], [9.591, 4.712, 14.212]]}, "structure_after_r2SCAN": {"cell_angstrom": [10.5, 10.5, 29.0], "elements": "O Si O O Si O O O O O O O Si Si O O Si Si O O Si O O O O O O Si Si O Si Si O Si Si Si O Si O O O Si Si O O O O O Si Si O O Si Si O O O O O O Si O O O O Si O O O O Si O O O O Hf O O Hf O O O O O O O Hf O O O O O O Hf O O O O Hf O O O Hf Hf O O Hf Hf O O O O O O O O Hf O Hf O Hf Hf O Hf O Hf O Hf O Hf Hf O Hf O O Hf O Hf Hf O O Hf O Hf Ba O Ba Tl O Tl Ba O O Ba O O Tl Tl", "tags": "11101010001001110000010010011111101100010101111100010010000101001011001012222211221111222121212211221211112221111112122212222121211121212221121111111111111111", "positions_angstrom": [[2.117, 6.489, 8.911], [1.878, 8.115, 11.957], [10.418, 2.017, 10.569], [10.174, 3.996, 5.004], [6.231, 2.313, 11.464], [6.128, 1.006, 5.482], [5.748, 1.665, 10.006], [4.032, 7.667, 8.105], [0.287, 7.834, 7.32], [8.171, 8.088, 7.67], [4.094, 1.671, 16.286], [9.475, 1.37, 5.396], [5.433, 10.312, 6.376], [2.904, 5.032, 9.061], [9.823, 8.511, 9.646], [9.11, 10.375, 11.316], [9.619, 8.668, 8.07], [2.504, 10.096, 6.638], [2.319, 4.42, 5.383], [2.261, 8.677, 5.836], [0.765, 8.012, 5.776], [6.86, 7.006, 9.69], [1.303, 0.606, 6.265], [10.314, 9.224, 5.165], [8.154, 7.918, 11.722], [5.412, 8.695, 6.059], [7.575, 3.194, 5.306], [2.102, 5.055, 12.702], [8.551, 3.77, 16.347], [4.183, 5.335, 10.023], [6.588, 7.679, 11.132], [8.913, 1.327, 10.637], [10.075, 4.338, 9.664], [4.936, 7.294, 6.801], [4.905, 5.14, 11.457], [0.661, 3.485, 10.487], [6.409, 2.52, 7.608], [6.594, 1.3, 8.67], [6.242, 6.45, 7.248], [2.039, 3.765, 9.667], [8.523, 5.543, 8.228], [9.435, 8.794, 11.202], [10.264, 0.127, 6.049], [8.141, 1.171, 9.2], [1.057, 3.985, 11.968], [2.674, 8.904, 13.069], [3.716, 4.699, 12.518], [5.791, 9.041, 11.191], [9.132, 2.937, 5.713], [0.816, 5.0, 5.636], [6.099, 10.469, 7.859], [9.784, 4.899, 16.233], [6.217, 2.586, 5.983], [9.75, 4.507, 8.102], [1.935, 6.493, 11.98], [9.269, 3.171, 7.317], [0.504, 5.069, 7.234], [4.152, 6.164, 5.925], [0.719, 6.55, 5.072], [5.368, 1.621, 12.62], [3.755, 4.588, 6.156], [1.67, 5.036, 14.212], [2.544, 9.824, 8.23], [3.454, 4.271, 7.719], [0.268, 8.461, 12.033], [7.463, 6.754, 8.241], [5.975, 3.928, 11.42], [7.872, 2.158, 11.57], [3.888, 0.28, 6.236], [4.923, 3.544, 5.657], [2.688, 8.104, 8.887], [9.679, 10.195, 7.512], [0.65, 1.636, 19.81], [2.052, 3.518, 21.754], [9.826, 3.509, 21.949], [3.456, 8.759, 22.244], [2.084, 1.76, 23.705], [7.336, 1.761, 23.705], [9.719, 5.384, 18.409], [5.6, 10.509, 18.104], [9.82, 7.006, 21.953], [7.33, 5.26, 23.72], [0.653, 5.322, 19.852], [5.907, 1.774, 19.864], [7.507, 4.185, 15.195], [3.12, 6.978, 18.207], [8.703, 5.256, 22.244], [2.08, 5.258, 23.715], [-0.354, 1.754, 23.764], [0.636, 8.76, 19.931], [2.044, 7.003, 21.757], [5.887, 5.232, 19.865], [7.294, 7.004, 21.759], [7.032, 6.99, 19.66], [7.303, 3.52, 21.759], [9.827, 10.504, 21.945], [5.943, 8.749, 19.864], [3.19, 8.755, 20.089], [0.794, 3.508, 23.336], [7.333, 8.757, 23.71], [9.091, 2.237, 16.432], [4.892, 8.764, 23.774], [4.458, 8.76, 18.355], [9.699, 1.548, 18.324], [0.413, 7.088, 17.973], [8.46, 5.309, 20.066], [3.456, 5.26, 22.244], [6.045, 3.512, 23.341], [4.573, 10.508, 21.952], [5.525, 3.451, 18.043], [8.436, 1.865, 19.908], [8.361, 7.117, 18.038], [8.459, 8.693, 20.136], [3.164, 5.237, 20.101], [3.071, 10.414, 18.102], [-0.358, 8.757, 23.769], [4.393, 5.2, 18.351], [4.896, 1.76, 23.767], [8.708, 8.755, 22.241], [4.889, 5.26, 23.773], [6.967, 10.522, 19.625], [3.462, 1.762, 22.24], [2.081, 8.757, 23.712], [6.04, 7.009, 23.344], [4.577, 3.513, 21.951], [6.945, 3.528, 19.604], [4.57, 7.012, 21.958], [1.804, 10.471, 19.645], [2.051, 10.507, 21.756], [1.805, 7.012, 19.689], [9.678, 8.744, 18.542], [8.057, 4.107, 17.895], [0.793, 10.504, 23.336], [2.925, 3.588, 18.085], [7.303, 10.507, 21.757], [1.709, 3.488, 19.669], [-0.361, 5.256, 23.77], [8.713, 1.756, 22.239], [6.043, 10.509, 23.338], [3.162, 1.749, 20.033], [4.311, 8.58, 16.295], [0.789, 7.004, 23.34], [5.65, 6.977, 18.141], [4.402, 1.712, 18.3], [6.394, 6.966, 15.863], [5.757, 6.461, 11.934], [2.726, 10.369, 15.568], [1.337, 3.086, 16.006], [0.395, 10.39, 17.907], [5.86, 9.834, 13.445], [2.35, 6.874, 15.864], [8.39, 10.37, 18.172], [2.466, 8.525, 10.433], [5.104, 3.39, 14.955], [4.395, 5.429, 16.272], [0.15, 3.476, 18.268], [3.436, 0.477, 11.007], [9.409, 5.354, 13.772]]}, "run_times": ["melt and quench of 2 cells with the learned potential PET-MAD, 64 runs (158 atoms): 1,939 to 5,186 s each on 4 vCPUs (AMD EPYC, Intel Xeon).", "r²SCAN relaxation, 123 runs (158 atoms): 122 to 1,612 s each on 16 vCPUs (AMD EPYC, Intel Xeon).", "HSE06 single point, 4 runs (158 atoms): 371 to 1,193 s each on 16 vCPUs (AMD EPYC, Intel Xeon)."]}